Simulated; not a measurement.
{"formula": "CuAuGa4", "space_group": "P4/mmm", "property": "Mössbauer parameters", "of": {"nucleus": "197Au"}, "method": {"name": "r²SCAN", "program": "dft", "known_error": "Those of linear gold(I) were 11 to 38% too small, and those of square-planar gold(III) up to 1.9 mm/s off, most of all where the measured one is near zero."}, "notes": ["Spin–orbit coupling is left out, which can move the gradients at and beside Au. In our tests it moved some heavy elements' by next to nothing, and Bi's in Bi₂Se₃ by over half.", "The line was fitted to shifts from −1.47 to +2.45 mm/s, so one outside that range may be further off."], "values": {"sites": {"Au": {"isomer_shift_mm_per_s": null, "quadrupole_splitting_mm_per_s": -0.81, "Vzz_1e21_V_per_m2": -7.64, "asymmetry": 0, "Vzz_axis": "along c"}}}, "structure": {"cell": {"a": 4.139, "c": 6.059}, "sites": [["Cu", "1a", 0, 0, 0], ["Au", "1d", 0.5, 0.5, 0.5], ["Ga", "4i", 0, 0.5, 0.2288]], "relaxed_in": "r²SCAN", "starting_structure": "a calculated one from the Alexandria database"}, "ground_state": {"method": "r²SCAN", "program": "dft", "energy_above_hull_meV_per_atom": 2, "magnetic_order": "none"}, "notes_on_the_results": {"notes": ["The parameters are for atoms at rest. Velocities are for the γ ray of 77.3 keV. The splitting has the sign of eQVzz, for the ground level's tabulated quadrupole moment Q of +547 mb (Stone, IAEA, INDC(NDS)-0833, 2021).", "At Au the isomer shift comes out as +4.30 mm/s.", "By Löwdin's projections in the DFT code, Au's d orbitals hold 9.50 electrons, and dxy + dx²−y² − (dxz + dyz)/2 − dz² is +0.04, with z along the axis of Vzz. These counts move charge from anions to cations, so they compare only between sites with like neighbours, and to about 0.03 electron. A positive imbalance makes Vzz more positive, but uneven p orbitals, which aren't counted, often outweigh it.", "The isomer shift is against a source in Pt, from the density at the nucleus by a straight line that is fitted to the measured shifts of 12 sites. It misses those by nearly a fifth of their range, so the shift isn't given as a value."]}, "run_times": {"this_property": ["r²SCAN single point with electric field gradients (6 atoms, 3,600 k-points): 37 s on 4 vCPUs (Intel Xeon).", "r²SCAN single point with electric field gradients on a coarser k-mesh as a check (6 atoms, 1,694 k-points): 35 s on 4 vCPUs (Intel Xeon).", "r²SCAN single point (6 atoms, 864 k-points): 18 s on 4 vCPUs (AMD EPYC).", "Together these used 6.0 vCPU-minutes."]}}